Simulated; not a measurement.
{"formula": "LaBi3S6", "space_group": "P2_1/m", "property": "band gap", "method": {"name": "HSE06, without phonons or spin–orbit coupling, but for the values that name the coupling", "program": "dft", "known_error": "In our tests on 56 compounds of Tl, Pb or Bi, HSE06 without spin–orbit coupling missed the measured gap by 0.5 eV on average, and was usually too wide."}, "notes": ["The change that spin–orbit coupling makes to the gap is from HSE06 made self-consistent with it.", "In our tests on 16 gaps under 4 eV, HSE06 with the coupling was 0.2 eV narrower than measured on average, and it can be 1 eV narrower in an ionic crystal.", "Coordinates of k are in the reciprocal axes of the conventional cell."], "structure": {"cell": {"a": 11.668, "b": 4.03, "c": 11.524, "beta": 106.64}, "sites": [["La", "2e", 0.1902, 0.25, 0.0418], ["Bi", "2e", 0.3346, 0.25, 0.4365], ["Bi", "2e", 0.5932, 0.25, 0.1546], ["Bi", "2e", 0.9818, 0.25, 0.6888], ["S", "2e", 0.1168, 0.25, 0.4721], ["S", "2e", 0.2521, 0.25, 0.8032], ["S", "2e", 0.5823, 0.25, 0.4063], ["S", "2e", 0.6097, 0.25, 0.9276], ["S", "2e", 0.7804, 0.25, 0.7535], ["S", "2e", 0.9628, 0.25, 0.1131]], "relaxed_in": "r²SCAN+rVV10", "starting_structure": "a calculated one from the Open Quantum Materials Database"}, "values": {"band_gap_eV": 2.01, "gap_type": "indirect", "valence_top_at": "zone-boundary point k = (0, 0, 0.5)", "conduction_bottom_at": "zone-boundary point k = (0.5, 0, 0)", "least_direct_gap_eV": 2.05, "least_direct_gap_at": "zone-boundary point k = (0, 0, 0.5)", "band_gap_with_spin_orbit_eV": 1.31, "least_direct_gap_with_spin_orbit_eV": 1.47}, "ground_state": {"method": "r²SCAN+rVV10", "program": "dft", "energy_above_hull_meV_per_atom": 3, "band_gap_eV": 1.64, "band_gap_with_spin_orbit_eV": 0.99, "magnetic_order": "none"}, "run_times": {"this_property": ["HSE06 single point with band energies, 2 runs (20 atoms): 20 s (8 k-points, bands at 2 k-points) and 46 s (18 k-points, bands at 5 k-points) on 16 vCPUs (AMD EPYC).", "HSE06+SOC single point with band energies (20 atoms, 8 k-points, bands at 2 k-points): 1.7 min on 32 vCPUs (AMD EPYC).", "Together these used 72 vCPU-minutes."]}}